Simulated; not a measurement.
{"formula": "C18H32CdN6O8", "space_group": "C2", "property": "band gap under pressure", "method": {"name": "r²SCAN+rVV10, from cells of slightly less and more volume with the shape and atoms relaxed, at 0 K", "program": "dft", "known_error": "In our tests of r²SCAN on nine mostly stiff crystals without moments, the gap's dE/d ln V was on average 1.0 eV from the measured one and its dE/dP 7 meV per GPa, though a soft crystal's error per GPa can be many times that."}, "notes": ["Its molecules, chains or layers are only weakly bound to one another, so the modulus, and any slope per GPa, is rough.", "The remaining notes are on the crystal's structure and ground state.", "The gap in r²SCAN+rVV10 is typically 20 to 30% too narrow, by our tests."], "caution": "Some of these results are doubtful; see the notes after them.", "values": {"gap_slope_with_pressure_meV_per_GPa": 3.5, "gap_slope_with_log_volume_eV": -0.05, "least_direct_gap_slope_with_log_volume_eV": -0.36, "hydrostatic_bulk_modulus_GPa": 13.8}, "structure": {"cell": {"a": 25.665, "b": 5.437, "c": 8.975, "beta": 107.25}, "sites": [["N", "4c", 0.045, 0, 0.9346], ["N", "4c", 0.1371, 0.5569, 0.5467], ["N", "4c", 0.154, 0.3014, 0.8255], ["H", "4c", 0.012, 0.1436, 0.6432], ["H", "4c", 0.0151, 0.8777, 0.8812], ["H", "4c", 0.0304, 0.8294, 0.6422], ["H", "4c", 0.0703, 0.0578, 0.5866], ["H", "4c", 0.0651, 0.9175, 0.0374], ["H", "4c", 0.0997, 0.854, 0.4088], ["H", "4c", 0.1123, 0.8956, 0.8612], ["H", "4c", 0.1278, 0.3761, 0.5488], ["H", "4c", 0.1485, 0.8117, 0.2111], ["H", "4c", 0.1674, 0.145, 0.7849], ["H", "4c", 0.1758, 0.6468, 0.9156], ["H", "4c", 0.1829, 0.5463, 0.307], ["H", "4c", 0.1952, 0.8384, 0.4007], ["H", "4c", 0.2334, 0.1347, 0.1544], ["H", "4c", 0.239, 0.9252, 0.0092], ["H", "4c", 0.2519, 0.3212, 0.7971], ["Cd", "2a", 0, 0.3339, 0], ["C", "4c", 0.0464, 0.0164, 0.6657], ["C", "4c", 0.0748, 0.5134, 0.2862], ["C", "4c", 0.0804, 0.0358, 0.8362], ["C", "4c", 0.1071, 0.2887, 0.8637], ["C", "4c", 0.1179, 0.6769, 0.3955], ["C", "4c", 0.1643, 0.7208, 0.3239], ["C", "4c", 0.1661, 0.6733, 0.6749], ["C", "4c", 0.1838, 0.5267, 0.8273], ["C", "4c", 0.2448, 0.4735, 0.8679], ["O", "4c", 0.0428, 0.6245, 0.1697], ["O", "4c", 0.0747, 0.2885, 0.3106], ["O", "4c", 0.0864, 0.4652, 0.9113], ["O", "4c", 0.1802, 0.8916, 0.6753]], "relaxed_in": "r²SCAN+rVV10", "starting_structure": "a measured one from the Crystallography Open Database"}, "ground_state": {"method": "r²SCAN+rVV10", "program": "dft", "energy_above_hull_meV_per_atom": 110, "band_gap_eV": 5.09, "magnetic_order": "none"}, "notes_on_the_results": {"notes": ["With 2% less and more volume (steps of 0.02 in ln V), and the shape and atoms relaxed, the pressure changes by +0.31 and −0.24 GPa, which is a bulk modulus of 13.8 GPa. Each 1% of volume changes a by 0.43%, b by 0.32% and c by 0.30%, and the angles too.", "The r²SCAN+rVV10 gap changes by +1 meV when squeezed and by −1 meV when stretched, so dE/d ln V is −0.05 eV and dE/dP is 3.5 meV per GPa.", "The least direct gap changes by +7 meV when squeezed and by −7 meV when stretched, so its dE/d ln V is −0.36 eV and its dE/dP is 26.1 meV per GPa.", "A slope of under 1 eV in the volume is within the method's error, so even its sign is unsure."]}, "run_times": {"this_property": ["r²SCAN+rVV10 relaxation in a fixed cell, 9 runs (65 atoms, 80 k-points): from 35 s (1 step) to 2.4 min (10 steps) on 16 vCPUs (AMD EPYC), summing to 14 min.", "r²SCAN+rVV10 single point with band energies, 3 runs (65 atoms, 15 k-points, bands at 26 k-points): 20 to 23 s each on 16 vCPUs (AMD EPYC), summing to 64 s.", "Together these used 4.0 vCPU-hours."]}}